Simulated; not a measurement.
{"material": "ZrH on β-Ga₂O₃(100)", "family": "contacts to zinc oxide and gallium oxide", "design": {"semiconductor": "beta-Ga2O3", "face": "(100)", "contact": "ZrH"}, "name": "ZrH on β-Ga₂O₃(100)", "semiconductor": "beta-Ga2O3", "semiconductor_face": "(100)", "contact": "ZrH", "contact_structure": "relaxed from COD 1540981", "contact_space_group": "P4_2/mmc", "spin": "none, so any magnetic order is left out", "terminating_element": null, "segregated_element": null, "method": "Periodic cells of alternating semiconductor and contact, each with two interfaces and its own orientation of the contact, which takes the strain. The learned potential PET-MAD chose each cell's endings and arrangement. The DFT code then relaxed all but the semiconductor's middle in r²SCAN (PAW, 480 eV). A barrier joins r²SCAN's Fermi level to the bulk's HSE06 band edges through the electrostatic potential in that middle. It and the interface energy are means of the cell's two interfaces. The interface energy is against the bulk semiconductor and the strained contact, whose strain energy is the learned potential's, at the chemical potentials given, which are in the middle of any range that is left free, and against the pure element for any added atoms. That with no reservoir has each cell at the potentials that favour it least, of those that the two crystals allow. A relaxation has settled once its forces are under 0.12 eV/Å and the next step promises under 0.03 eV, or once they are under 0.35 eV/Å and two steps have gained under 0.03 eV.", "check_against_measurements": {"summary": "This method failed its comparison with measurements on such contacts. Against published electron barriers of 28 contacts on ZnO and β-Ga₂O₃, it was 0.57 eV off (root mean square), and 0.28 eV too low on average. The difference between two contacts was 0.75 eV off, which is worse than the 0.25 eV of predicting none, as it makes barriers vary with the metal far more than measured ones do. Compounds and interface energies are unchecked. That comparison came before the search was made to favour stoichiometric faces, and a rerun of most of its cases was still worse than predicting none. The calculated gaps of ZnO and β-Ga₂O₃ are only 2.50 and 4.19 eV, against a measured 3.35 (as quoted in Allen's thesis, University of Canterbury, 2008) and 4.88 (as quoted by Mock et al., Physical Review B 96, 245205, 2017), so hole barriers are probably too low. So these values are this method's, and aren't known to be a real contact's.", "properties": {}}, "notes": ["every interface is clean and at 0 K; the search lets the outer 3 to 4 Å of each crystal mix, which for a reactive metal can take up most or all of the contact, as that may be only 11 Å thick", "the search is short and can miss the lowest arrangement, and the barriers have no image lowering or band bending", "the k-mesh is shifted to leave out the zone's centre, so states at a band's very edge aren't sampled; a negative barrier means that the Fermi level lies in the band, and its size is rough", "in choosing the cells, any more or less O than a stoichiometric face has was priced at whichever end of the semiconductor's range of chemical potentials favours it least"], "caution": "Some of these results are doubtful; see the notes after them.", "electron_barrier_eV": 0.24, "hole_barrier_eV": 3.95, "hse06_band_gap_eV": 4.19, "interface_energy_J_per_m2": -4.15, "interface_energy_with_no_reservoir_J_per_m2": -1.47, "values_are": "means over the cells", "cells_without_a_result": 0, "barrier_standard_error_eV": 0.19, "barrier_standard_error_is": "from the 0.27 eV by which such a contact's cells usually scatter", "chemical_potentials_against_the_elements_eV": {"Ga": -2.61, "O": -1.74, "Zr": -0.49, "H": -0.49}, "cells": [{"contact_face": "(101)", "contact_strains_percent": [-2.1, -6.5], "area_angstrom2": 35.3, "formula": "H16Ga34O57Zr19", "electron_barrier_eV": 0.09, "hole_barrier_eV": 4.1, "interface_energy_J_per_m2": -4.3, "rough_electron_barriers_at_the_semiconductors_upper_and_lower_faces_from_the_field_in_its_middle_eV": [-0.1, 0.28], "k_mesh": [6, 4, 1], "largest_force_eV_per_angstrom": 0.083, "relaxation_settled": true, "thickest_mixed_layer_angstrom": 2.1, "contact_atoms": 35, "contact_atoms_over_3.6_angstrom_from_the_semiconductors": 14, "structure_from_the_learned_potential": {"lattice_angstrom": [[0.0, 5.808, 0.0], [-6.077, 0.0, 0.0], [2.501, -2.311, 39.855]], "species": ["Zr", "Zr", "Zr", "Zr", "H", "H", "H", "H", "Zr", "Zr", "Zr", "O", "O", "O", "Zr", "O", "O", "O", "Ga", "O", "O", "Ga", "Ga", "Ga", "O", "O", "O", "O", "Ga", "Ga", "Ga", "Ga", "O", "O", "O", "O", "O", "O", "O", "O", "Ga", "Ga", "Ga", "Ga", "O", "O", "O", "O", "Ga", "Ga", "Ga", "Ga", "O", "O", "O", "O", "O", "O", "O", "O", "Ga", "Ga", "Ga", "Ga", "O", "O", "O", "O", "Ga", "Ga", "Ga", "Ga", "O", "O", "O", "O", "O", "O", "O", "O", "Ga", "Ga", "Ga", "Ga", "O", "O", "O", "O", "Ga", "Ga", "O", "Ga", "Ga", "O", "O", "O", "O", "O", "Zr", "Ga", "Zr", "Zr", "O", "O", "O", "Ga", "H", "H", "Zr", "Zr", "H", "Zr", "Zr", "H", "H", "H", "H", "H", "Zr", "Zr", "Zr", "Zr", "H", "H", "H", "H"], "cartesian_positions_angstrom": [[0.0, 0.903, -17.162], [-3.043, 0.824, -17.014], [-1.518, 3.728, -16.999], [-4.553, 3.757, -17.049], [-4.581, 1.86, -16.272], [-1.496, 1.826, -16.242], [-1.212, 3.91, -14.855], [-4.86, 3.916, -14.881], [-3.044, 4.854, -14.341], [-4.533, 1.93, -14.258], [-1.549, 1.922, -14.233], [-1.518, 0.064, -13.353], [-4.566, 0.076, -13.362], [-3.04, 3.015, -13.06], [-6.074, 4.667, -12.826], [-6.069, 2.67, -12.891], [-4.696, 4.259, -11.103], [-1.377, 4.253, -11.1], [-3.039, 2.848, -10.979], [-4.525, 1.585, -10.933], [-1.551, 1.582, -10.939], [-6.077, 2.662, -10.724], [-1.527, -0.027, -9.998], [-4.548, -0.024, -9.996], [-3.036, -0.031, -9.003], [-6.076, 0.058, -8.998], [-3.038, 2.956, -9.002], [-6.077, 2.925, -8.877], [-4.525, 2.924, -7.868], [-1.551, 2.924, -7.867], [-6.076, 5.737, -7.032], [-3.038, 5.739, -7.019], [-1.523, 4.532, -7.004], [-4.552, 4.532, -7.005], [-4.539, 1.337, -6.919], [-1.536, 1.337, -6.918], [-3.038, 0.154, -5.063], [0.0, 0.153, -5.077], [-3.038, 2.77, -4.931], [0.0, 2.77, -4.931], [-1.519, 1.561, -4.864], [-4.557, 1.561, -4.864], [-3.038, 4.38, -4.054], [0.0, 4.38, -4.054], [-1.519, 4.423, -3.02], [-4.557, 4.423, -3.02], [-1.519, 1.426, -2.931], [-4.557, 1.426, -2.931], [0.0, 1.469, -1.897], [-3.038, 1.469, -1.897], [-1.519, 4.288, -1.087], [-4.557, 4.288, -1.087], [0.0, 3.079, -1.02], [-3.038, 3.079, -1.02], [0.0, 5.69, -0.913], [-3.038, 5.69, -0.913], [-1.519, 4.504, 0.913], [-4.557, 4.504, 0.913], [-1.519, 1.308, 1.02], [-4.557, 1.308, 1.02], [0.0, 0.099, 1.087], [-3.038, 0.099, 1.087], [-1.519, 2.918, 1.897], [-4.557, 2.918, 1.897], [0.0, 2.961, 2.931], [-3.038, 2.961, 2.931], [0.0, 5.772, 3.02], [-3.038, 5.772, 3.02], [-4.557, 0.006, 4.054], [-1.519, 0.006, 4.054], [0.0, 2.826, 4.864], [-3.038, 2.826, 4.864], [-4.557, 1.616, 4.931], [-1.519, 1.616, 4.931], [-4.565, 4.237, 5.076], [-1.511, 4.241, 5.086], [-3.044, 3.044, 6.89], [0.009, 3.04, 6.926], [-3.05, 5.661, 7.014], [0.013, 5.634, 7.088], [-1.53, 4.449, 7.042], [-4.546, 4.433, 7.041], [-3.058, 1.468, 7.851], [0.019, 1.46, 7.887], [-1.539, 1.518, 8.899], [-4.536, 1.526, 8.984], [-1.567, 4.319, 9.004], [-4.504, 4.273, 9.025], [-0.001, 4.306, 9.941], [-3.032, 4.306, 10.093], [-0.032, 0.124, 10.787], [-1.498, 1.346, 10.767], [-4.688, 1.401, 10.896], [-0.031, 2.838, 11.098], [-3.095, 0.123, 11.087], [-2.833, 2.791, 11.208], [-1.39, 1.174, 12.795], [-4.802, 1.36, 12.867], [-1.799, 3.209, 13.233], [-4.826, 3.68, 13.3], [-3.175, 0.28, 13.41], [-0.074, 0.39, 14.33], [-2.871, 2.163, 14.524], [-1.814, 5.01, 14.631], [-4.282, 0.14, 15.282], [-6.019, 3.053, 15.354], [-3.437, 3.826, 16.27], [-0.292, 0.162, 16.435], [-3.606, 1.886, 16.434], [-1.787, 4.719, 16.951], [-2.053, 0.829, 16.978], [-4.897, 4.798, 17.158], [-0.458, 1.804, 17.636], [-4.603, 0.835, 17.892], [-4.764, 2.902, 17.946], [-2.189, 2.867, 17.785], [-5.065, 4.967, 19.197], [-1.994, 5.032, 19.036], [-3.545, 0.31, 19.824], [-0.525, 0.158, 20.116], [-5.055, 3.134, 20.045], [-2.044, 3.16, 19.932], [-5.035, 1.238, 20.811], [-2.063, 1.288, 20.756], [-5.097, 3.277, 22.077], [-2.053, 3.306, 21.996]]}, "structure_relaxed_in_r2scan": {"lattice_angstrom": [[0.0, 5.808, 0.0], [-6.077, 0.0, 0.0], [2.455, -2.348, 39.791]], "species": ["Zr", "Zr", "Zr", "Zr", "H", "H", "H", "H", "Zr", "Zr", "Zr", "O", "O", "O", "Zr", "O", "O", "O", "Ga", "O", "O", "Ga", "Ga", "Ga", "O", "O", "O", "O", "Ga", "Ga", "Ga", "Ga", "O", "O", "O", "O", "O", "O", "O", "O", "Ga", "Ga", "Ga", "Ga", "O", "O", "O", "O", "Ga", "Ga", "Ga", "Ga", "O", "O", "O", "O", "O", "O", "O", "O", "Ga", "Ga", "Ga", "Ga", "O", "O", "O", "O", "Ga", "Ga", "Ga", "Ga", "O", "O", "O", "O", "O", "O", "O", "O", "Ga", "Ga", "Ga", "Ga", "O", "O", "O", "O", "Ga", "Ga", "O", "Ga", "Ga", "O", "O", "O", "O", "O", "Zr", "Ga", "Zr", "Zr", "O", "O", "O", "Ga", "H", "H", "Zr", "Zr", "H", "Zr", "Zr", "H", "H", "H", "H", "H", "Zr", "Zr", "Zr", "Zr", "H", "H", "H", "H"], "cartesian_positions_angstrom": [[0.015, 0.913, -17.056], [-3.034, 0.814, -16.88], [-1.488, 3.808, -16.869], [-4.57, 3.827, -16.916], [-4.569, 1.923, -16.178], [-1.491, 1.898, -16.16], [-1.253, 3.907, -14.717], [-4.837, 3.91, -14.742], [-3.05, 4.907, -14.294], [-4.534, 1.902, -14.19], [-1.557, 1.892, -14.169], [-1.581, 0.075, -13.178], [-4.521, 0.081, -13.191], [-3.042, 3.015, -12.955], [-6.086, 4.687, -12.92], [-6.077, 2.665, -12.822], [-4.715, 4.258, -11.051], [-1.356, 4.261, -11.052], [-3.043, 2.869, -10.98], [-4.534, 1.617, -10.831], [-1.546, 1.62, -10.832], [-6.077, 2.735, -10.72], [-1.524, -0.016, -9.988], [-4.554, -0.02, -9.987], [-3.038, -0.032, -8.966], [-6.077, 0.033, -8.952], [-3.039, 2.975, -8.952], [-6.077, 2.924, -8.83], [-4.527, 2.932, -7.856], [-1.551, 2.933, -7.856], [-6.077, 5.732, -7.028], [-3.039, 5.735, -7.02], [-1.525, 4.526, -6.935], [-4.553, 4.527, -6.935], [-4.541, 1.34, -6.873], [-1.537, 1.34, -6.874], [-3.038, 0.163, -5.026], [-0.0, 0.163, -5.038], [-3.038, 2.77, -4.931], [0.0, 2.77, -4.931], [-1.519, 1.561, -4.864], [-4.557, 1.561, -4.864], [-3.038, 4.38, -4.054], [0.0, 4.38, -4.054], [-1.519, 4.423, -3.02], [-4.557, 4.423, -3.02], [-1.519, 1.426, -2.931], [-4.557, 1.426, -2.931], [0.0, 1.469, -1.897], [-3.038, 1.469, -1.897], [-1.519, 4.288, -1.087], [-4.557, 4.288, -1.087], [0.0, 3.079, -1.02], [-3.038, 3.079, -1.02], [0.0, 5.69, -0.913], [-3.038, 5.69, -0.913], [-1.519, 4.504, 0.913], [-4.557, 4.504, 0.913], [-1.519, 1.308, 1.02], [-4.557, 1.308, 1.02], [0.0, 0.099, 1.087], [-3.038, 0.099, 1.087], [-1.519, 2.918, 1.897], [-4.557, 2.918, 1.897], [0.0, 2.961, 2.931], [-3.038, 2.961, 2.931], [0.0, 5.772, 3.02], [-3.038, 5.772, 3.02], [-4.557, 0.006, 4.054], [-1.519, 0.006, 4.054], [0.0, 2.826, 4.864], [-3.038, 2.826, 4.864], [-4.557, 1.616, 4.931], [-1.519, 1.616, 4.931], [-4.566, 4.227, 5.036], [-1.511, 4.23, 5.043], [-3.043, 3.043, 6.855], [0.0, 3.034, 6.886], [-3.049, 5.663, 6.946], [0.006, 5.649, 7.009], [-1.529, 4.452, 7.037], [-4.553, 4.438, 7.033], [-3.054, 1.457, 7.833], [0.012, 1.453, 7.889], [-1.546, 1.488, 8.872], [-4.532, 1.515, 8.927], [-1.566, 4.335, 8.965], [-4.521, 4.299, 8.969], [-0.003, 4.349, 9.939], [-3.046, 4.301, 10.057], [0.007, 0.169, 10.746], [-1.482, 1.386, 10.782], [-4.64, 1.47, 10.884], [-0.06, 2.827, 10.984], [-3.101, 0.077, 11.07], [-2.932, 2.752, 11.095], [-1.397, 1.195, 12.72], [-4.724, 1.502, 12.844], [-1.736, 3.206, 13.409], [-4.73, 3.548, 13.41], [-3.162, 0.218, 13.387], [-0.048, 0.573, 14.364], [-2.766, 2.025, 14.574], [-1.729, 5.08, 14.593], [-4.286, 0.078, 15.199], [-5.982, 3.007, 15.457], [-3.332, 3.799, 16.366], [-0.217, 0.14, 16.463], [-3.59, 1.853, 16.482], [-1.663, 4.704, 16.959], [-2.009, 0.803, 16.974], [-4.821, 4.794, 17.121], [-0.439, 1.738, 17.717], [-4.586, 0.813, 17.904], [-4.741, 2.91, 17.966], [-2.109, 2.873, 17.835], [-5.055, 4.932, 19.216], [-2.0, 4.986, 19.067], [-3.555, 0.288, 19.881], [-0.52, 0.086, 20.207], [-5.052, 3.103, 20.053], [-2.087, 3.128, 19.948], [-5.064, 1.24, 20.896], [-2.055, 1.284, 20.848], [-5.138, 3.266, 22.06], [-2.078, 3.28, 21.987]]}}, {"contact_face": "(101)", "contact_strains_percent": [-2.1, -6.5], "area_angstrom2": 35.3, "formula": "H16Ga34O56Zr22", "electron_barrier_eV": 0.39, "hole_barrier_eV": 3.8, "interface_energy_J_per_m2": -4.0, "rough_electron_barriers_at_the_semiconductors_upper_and_lower_faces_from_the_field_in_its_middle_eV": [0.16, 0.62], "k_mesh": [6, 4, 1], "largest_force_eV_per_angstrom": 0.059, "relaxation_settled": true, "thickest_mixed_layer_angstrom": 1.6, "contact_atoms": 38, "contact_atoms_over_3.6_angstrom_from_the_semiconductors": 24, "structure_from_the_learned_potential": {"lattice_angstrom": [[0.0, 5.808, 0.0], [-6.077, 0.0, 0.0], [1.511, -1.51, 41.553]], "species": ["Zr", "Zr", "Zr", "Zr", "H", "H", "H", "H", "Zr", "Zr", "Zr", "Zr", "O", "O", "O", "O", "O", "O", "O", "O", "Ga", "Ga", "Ga", "Ga", "O", "O", "O", "O", "Ga", "Ga", "Ga", "Ga", "O", "O", "O", "O", "O", "O", "O", "O", "Ga", "Ga", "Ga", "Ga", "O", "O", "O", "O", "Ga", "Ga", "Ga", "Ga", "O", "O", "O", "O", "O", "O", "O", "O", "Ga", "Ga", "Ga", "Ga", "O", "O", "O", "O", "Ga", "Ga", "Ga", "Ga", "O", "O", "O", "O", "O", "O", "O", "O", "Ga", "Ga", "Ga", "Ga", "O", "O", "O", "O", "Ga", "Ga", "Ga", "Ga", "O", "O", "O", "O", "O", "O", "Zr", "Zr", "Ga", "Ga", "O", "O", "Zr", "Zr", "Zr", "Zr", "H", "H", "H", "H", "Zr", "Zr", "Zr", "Zr", "H", "H", "H", "H", "Zr", "Zr", "Zr", "Zr", "H", "H", "H", "H"], "cartesian_positions_angstrom": [[-4.556, 5.296, -16.962], [-1.518, 5.296, -16.962], [-6.074, 2.375, -16.882], [-3.036, 2.375, -16.882], [-6.076, 4.285, -16.209], [-3.037, 4.285, -16.209], [-3.035, 2.077, -14.868], [-6.073, 2.077, -14.868], [-6.071, 4.341, -14.218], [-3.033, 4.341, -14.218], [-4.554, 1.515, -13.428], [-1.515, 1.515, -13.428], [0.002, 0.169, -13.056], [-3.036, 0.169, -13.056], [-3.035, 2.891, -12.794], [-6.073, 2.891, -12.794], [-4.556, 1.608, -11.105], [-1.518, 1.608, -11.105], [-4.557, 4.229, -10.882], [-1.519, 4.229, -10.882], [-3.039, 3.025, -10.779], [-6.077, 3.025, -10.778], [-4.555, 0.06, -10.038], [-1.517, 0.06, -10.038], [-3.036, 0.102, -9.01], [-6.074, 0.102, -9.01], [-3.039, 2.867, -8.884], [-0.0, 2.867, -8.884], [-1.519, 2.931, -7.836], [-4.558, 2.931, -7.836], [-3.038, 5.761, -7.05], [-0.0, 5.76, -7.05], [-1.519, 4.553, -7.008], [-4.556, 4.554, -7.009], [-1.518, 1.346, -6.879], [-4.558, 1.346, -6.879], [-3.038, 0.151, -5.063], [0.001, 0.151, -5.063], [-3.038, 2.77, -4.931], [0.0, 2.77, -4.931], [-1.519, 1.561, -4.864], [-4.557, 1.561, -4.864], [-3.038, 4.38, -4.054], [0.0, 4.38, -4.054], [-1.519, 4.423, -3.02], [-4.557, 4.423, -3.02], [-1.519, 1.426, -2.931], [-4.557, 1.426, -2.931], [0.0, 1.469, -1.897], [-3.038, 1.469, -1.897], [-1.519, 4.288, -1.087], [-4.557, 4.288, -1.087], [0.0, 3.079, -1.02], [-3.038, 3.079, -1.02], [0.0, 5.69, -0.913], [-3.038, 5.69, -0.913], [-1.519, 4.504, 0.913], [-4.557, 4.504, 0.913], [-1.519, 1.308, 1.02], [-4.557, 1.308, 1.02], [0.0, 0.099, 1.087], [-3.038, 0.099, 1.087], [-1.519, 2.918, 1.897], [-4.557, 2.918, 1.897], [0.0, 2.961, 2.931], [-3.038, 2.961, 2.931], [0.0, 5.772, 3.02], [-3.038, 5.772, 3.02], [-4.557, 0.006, 4.054], [-1.519, 0.006, 4.054], [0.0, 2.826, 4.864], [-3.038, 2.826, 4.864], [-4.557, 1.616, 4.931], [-1.519, 1.616, 4.931], [-4.557, 4.23, 5.064], [-1.519, 4.23, 5.064], [0.0, 3.051, 6.91], [-3.038, 3.05, 6.909], [-3.039, 5.659, 6.972], [-0.001, 5.658, 6.973], [-4.558, 4.456, 7.032], [-1.521, 4.456, 7.032], [-6.075, 1.454, 7.84], [-3.037, 1.454, 7.84], [-1.518, 1.431, 8.901], [-4.557, 1.431, 8.901], [-4.558, 4.391, 9.002], [-1.52, 4.391, 9.002], [-3.039, 4.396, 10.02], [-0.0, 4.396, 10.02], [-4.558, 1.577, 10.8], [-1.52, 1.577, 10.801], [-3.039, 2.764, 10.88], [-0.0, 2.764, 10.88], [-0.0, 0.119, 11.112], [-3.038, 0.118, 11.112], [-4.557, 1.493, 12.82], [-1.519, 1.493, 12.82], [-6.074, 0.09, 13.352], [-3.036, 0.09, 13.352], [-1.516, 3.342, 13.652], [-4.554, 3.342, 13.652], [-4.557, 5.62, 14.947], [-1.519, 5.62, 14.947], [-0.002, 4.384, 16.13], [-3.04, 4.384, 16.13], [-4.557, 1.524, 16.241], [-1.519, 1.524, 16.241], [-4.56, 3.42, 17.002], [-1.522, 3.42, 17.002], [-1.52, 1.381, 18.235], [-4.558, 1.381, 18.235], [-0.003, 0.334, 18.987], [-3.041, 0.334, 18.987], [-1.52, 3.256, 19.038], [-4.559, 3.256, 19.038], [-1.522, 5.132, 19.789], [-4.56, 5.132, 19.789], [-1.522, 3.097, 21.061], [-4.56, 3.097, 21.061], [-1.523, 4.98, 21.812], [-4.561, 4.98, 21.812], [-3.043, 2.061, 21.831], [-0.005, 2.061, 21.831], [-1.524, 1.032, 22.618], [-4.562, 1.032, 22.618], [-1.525, 4.836, 23.854], [-4.563, 4.836, 23.854]]}, "structure_relaxed_in_r2scan": {"lattice_angstrom": [[0.0, 5.808, 0.0], [-6.077, 0.0, 0.0], [1.514, -1.506, 41.651]], "species": ["Zr", "Zr", "Zr", "Zr", "H", "H", "H", "H", "Zr", "Zr", "Zr", "Zr", "O", "O", "O", "O", "O", "O", "O", "O", "Ga", "Ga", "Ga", "Ga", "O", "O", "O", "O", "Ga", "Ga", "Ga", "Ga", "O", "O", "O", "O", "O", "O", "O", "O", "Ga", "Ga", "Ga", "Ga", "O", "O", "O", "O", "Ga", "Ga", "Ga", "Ga", "O", "O", "O", "O", "O", "O", "O", "O", "Ga", "Ga", "Ga", "Ga", "O", "O", "O", "O", "Ga", "Ga", "Ga", "Ga", "O", "O", "O", "O", "O", "O", "O", "O", "Ga", "Ga", "Ga", "Ga", "O", "O", "O", "O", "Ga", "Ga", "Ga", "Ga", "O", "O", "O", "O", "O", "O", "Zr", "Zr", "Ga", "Ga", "O", "O", "Zr", "Zr", "Zr", "Zr", "H", "H", "H", "H", "Zr", "Zr", "Zr", "Zr", "H", "H", "H", "H", "Zr", "Zr", "Zr", "Zr", "H", "H", "H", "H"], "cartesian_positions_angstrom": [[-4.558, 5.194, -17.038], [-1.52, 5.194, -17.038], [-6.077, 2.216, -16.822], [-3.038, 2.216, -16.822], [-6.077, 4.18, -16.207], [-3.038, 4.18, -16.207], [-3.038, 2.082, -14.833], [-6.077, 2.082, -14.833], [-6.076, 4.366, -14.216], [-3.038, 4.366, -14.216], [-4.557, 1.531, -13.441], [-1.519, 1.531, -13.441], [0.0, 0.172, -13.048], [-3.038, 0.172, -13.048], [-3.038, 2.897, -12.77], [-6.076, 2.897, -12.77], [-4.557, 1.622, -11.065], [-1.519, 1.622, -11.065], [-4.557, 4.235, -10.851], [-1.519, 4.235, -10.852], [-3.038, 3.023, -10.786], [-6.076, 3.023, -10.786], [-4.557, 0.069, -10.03], [-1.519, 0.069, -10.03], [-3.038, 0.103, -8.984], [-6.076, 0.103, -8.984], [-3.038, 2.878, -8.868], [0.001, 2.878, -8.868], [-1.518, 2.937, -7.838], [-4.557, 2.937, -7.838], [-3.037, 5.76, -7.051], [0.001, 5.76, -7.051], [-1.518, 4.552, -6.974], [-4.556, 4.552, -6.974], [-1.518, 1.347, -6.861], [-4.557, 1.347, -6.861], [-3.038, 0.16, -5.037], [0.0, 0.16, -5.037], [-3.038, 2.77, -4.931], [0.0, 2.77, -4.931], [-1.519, 1.561, -4.864], [-4.557, 1.561, -4.864], [-3.038, 4.38, -4.054], [0.0, 4.38, -4.054], [-1.519, 4.423, -3.02], [-4.557, 4.423, -3.02], [-1.519, 1.426, -2.931], [-4.557, 1.426, -2.931], [0.0, 1.469, -1.897], [-3.038, 1.469, -1.897], [-1.519, 4.288, -1.087], [-4.557, 4.288, -1.087], [0.0, 3.079, -1.02], [-3.038, 3.079, -1.02], [0.0, 5.69, -0.913], [-3.038, 5.69, -0.913], [-1.519, 4.504, 0.913], [-4.557, 4.504, 0.913], [-1.519, 1.308, 1.02], [-4.557, 1.308, 1.02], [0.0, 0.099, 1.087], [-3.038, 0.099, 1.087], [-1.519, 2.918, 1.897], [-4.557, 2.918, 1.897], [0.0, 2.961, 2.931], [-3.038, 2.961, 2.931], [0.0, 5.772, 3.02], [-3.038, 5.772, 3.02], [-4.557, 0.006, 4.054], [-1.519, 0.006, 4.054], [0.0, 2.826, 4.864], [-3.038, 2.826, 4.864], [-4.557, 1.616, 4.931], [-1.519, 1.616, 4.931], [-4.558, 4.222, 5.034], [-1.519, 4.222, 5.034], [0.0, 3.053, 6.881], [-3.038, 3.052, 6.881], [-3.038, 5.669, 6.934], [0.0, 5.669, 6.934], [-4.557, 4.464, 7.024], [-1.519, 4.464, 7.024], [-6.076, 1.456, 7.843], [-3.038, 1.456, 7.843], [-1.519, 1.437, 8.884], [-4.558, 1.437, 8.884], [-4.557, 4.396, 8.96], [-1.519, 4.396, 8.96], [-3.038, 4.398, 9.992], [0.0, 4.398, 9.993], [-4.557, 1.582, 10.813], [-1.519, 1.582, 10.813], [-3.038, 2.768, 10.828], [0.0, 2.768, 10.828], [-0.0, 0.119, 11.063], [-3.038, 0.118, 11.063], [-4.558, 1.507, 12.797], [-1.519, 1.507, 12.797], [-6.077, 0.035, 13.325], [-3.039, 0.035, 13.325], [-1.519, 3.306, 13.673], [-4.557, 3.306, 13.673], [-4.558, 5.659, 14.935], [-1.52, 5.659, 14.935], [-0.001, 4.356, 16.086], [-3.039, 4.356, 16.086], [-4.558, 1.517, 16.246], [-1.52, 1.517, 16.246], [-4.558, 3.411, 17.002], [-1.52, 3.411, 17.002], [-1.521, 1.377, 18.241], [-4.559, 1.377, 18.241], [-0.002, 0.328, 19.056], [-3.04, 0.328, 19.056], [-1.521, 3.257, 19.028], [-4.559, 3.257, 19.028], [-1.521, 5.089, 19.835], [-4.559, 5.089, 19.835], [-1.522, 3.057, 21.063], [-4.56, 3.057, 21.063], [-1.523, 4.926, 21.861], [-4.561, 4.926, 21.861], [-3.041, 1.992, 21.89], [-0.003, 1.992, 21.89], [-1.522, 0.947, 22.746], [-4.561, 0.947, 22.746], [-1.525, 4.76, 23.885], [-4.563, 4.76, 23.885]]}}], "notes_on_the_results": {"notes": ["in cells 1 and 2 one or more of the contact's atoms have at least four O neighbours, as in their oxide, which the mixed layer's thickness can miss; the barrier is that of this reacted interface", "in cells 1 and 2 the two interfaces together hold much more O than the semiconductor's formula gives, as the search could add and remove atoms; a real contact with less O to draw on could have another barrier", "at electron barriers under 0.31 eV the Fermi level is inside r²SCAN's own conduction band, whose electrons may hold the barrier up", "in all of its cells the two crystals have mixed, so the interface isn't abrupt: the barrier there is that of the mixed layer found, and not of the contact's own crystal and face, and the interface energy includes the heat of that reaction, as far as this thin cell and short search let it go", "the search could add or remove atoms at the chemical potentials given, as if from a reservoir, and the interface energy includes what that gained; had the two crystals been their only source, with pure elements left over, the same cells would give −1.47 J/m², or less if those elements reacted in turn", "the valence edge is the highest level on the k-mesh, without spin–orbit coupling, so the gap and the hole barrier may be a little over this method's converged values"]}, "run_times": ["structure search with the learned potential PET-MAD, 2 runs (126 to 128 atoms): 477 to 560 s each on 16 vCPUs (AMD EPYC).", "r²SCAN relaxation, 2 runs (126 to 128 atoms): 152 to 173 s each on 16 vCPUs (Intel Xeon).", "r²SCAN single point (126 atoms): 496 s on 16 vCPUs (Intel Xeon).", "r²SCAN single point (128 atoms): 117 s on 16 vCPUs (Intel Xeon)."]}